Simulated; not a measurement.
{"formula": "Y2RhGa8", "space_group": "P4/mmm", "property": "optical response and colour of a metal", "method": {"name": "r²SCAN", "program": "dft", "known_error": "In our tests on 21 metals, its reflectance near 633 nm missed the measured one by 4 percentage points in the median, but by 19 to 28 in copper, TiN and AuAl₂, and in an earlier test by 38 in VN."}, "notes": ["The spectrum is that of independent particles, without local fields or spin–orbit coupling. The free electrons' damping isn't calculated, but taken as 0.1 eV. The transitions between bands are smeared by 0.1 eV, and their lifetimes, which would smooth peaks and dips, are left out.", "A reflectance is a flat surface's at normal incidence, and the colour is that of its mirror reflection in daylight. They and ε are means over polarisations. The film is free-standing and has that mean ε, and the sunlight is AM1.5G. The sphere is far smaller than the wavelength, and a value for a range is a mean over photon energy.", "The lowest plasmon is taken as the first energy at which ε₁ rises through zero with an ε₂ under 2, or under 5 if that zero is sharp. The strongest peak of energy loss can lie far higher. Over 8 eV ε₁ often grazes zero, so the plasmon can be many eV wide, and another zero could have counted. Its energy hasn't been tested against measurement."], "values": {"unscreened_plasma_energy_of_free_electrons_eV": 5.31, "least_unscreened_plasma_energy_over_polarisations_eV": 3.73, "polarisation_of_plasmon_and_onset": "across c", "lowest_plasmon_eV": 14.42, "interband_onset_eV": null, "reflectance_percent": {"450 nm": 65, "550 nm": 63, "633 nm": 63, "650 nm": 64}, "permittivity_at_633_nm": {"ε1": -7.1, "ε2": 26}, "interband_ε2": {"0.5 eV": 51, "0.75 eV": 41, "1 eV": 37, "1.25 eV": 39, "1.5 eV": 36, "2 eV": 25, "3 eV": 15, "5 eV": 7.2}, "plasmonic_quality_−ε1/ε2_at_633_nm": 0.27, "colour_CIELAB": {"L*": 83, "a*": 0, "b*": -1, "C*": 1}, "sunlight_absorbed_by_an_opaque_piece_percent": 34, "daylight_through_a_10_nm_film_percent": 17, "width_of_hyperbolic_range_eV": 0.0, "absorption_of_a_small_sphere_in_water_um2_per_um3": {"400 to 700 nm": 12, "700 to 1350 nm": 3.9}, "mean_interband_ε2_from_800_to_2500_nm": 39}, "structure": {"cell": {"a": 4.271, "c": 11.079}, "sites": [["Y", "2g", 0, 0, 0.3089], ["Rh", "1a", 0, 0, 0], ["Ga", "2e", 0, 0.5, 0.5], ["Ga", "2h", 0.5, 0.5, 0.3028], ["Ga", "4i", 0, 0.5, 0.1215]], "relaxed_in": "r²SCAN", "starting_structure": "a calculated one from the Alexandria database"}, "ground_state": {"method": "r²SCAN", "program": "dft", "energy_above_hull_meV_per_atom": 32, "magnetic_order": "none"}, "notes_on_the_results": {"notes": ["The free electrons' plasma energy is 5.31 eV (5.9 across c and 3.7 along c). The plasmon is given for light polarised across c, where the crystal conducts best. With the transitions between bands, the lowest plasmon lies at 14.42 eV, where that polarisation's ε₁ rises through zero and ε₂, with the free electrons' part, is 0.37.", "For light polarised across c, the ε₂ of the transitions between bands is already over 1 at 0.3 eV, the lowest energy that is looked at, so no onset is given. A clear window, in which it stays under 1 just above the plasmon, is looked for only where the plasmon lies under 5 eV.", "At 633 nm, by axis, ε is −11 + 27i across c and −0.04 + 23i along c. Depending on the polarisation, it reflects 66% across c and 56% along c, a contrast of 10 points.", "The absorption of a small sphere of it in water has no strong, clear peak between 0.5 and 5 eV, but rises to 74 μm² per μm³ by 5 eV. The sphere's plasmon needs ε₁ near −3.5 and a small ε₂.", "From 0.71 eV to 1.31 eV, ε₁ is negative for one polarisation and positive for another, and that is the widest of several such stretches. But to count as hyperbolic it has to be larger in size than ε₂ in both, and no such range is 0.05 eV wide. Within that stretch it comes nearest at 1.08 eV, where ε is −11 + 37i across c and 13 + 50i along c."]}, "run_times": {"this_property": ["r²SCAN single point with independent-particle optics (11 atoms, 294 k-points, 147-point k-mesh for the optics, 149 bands, k·p interpolation between the k-points): 78 s on 4 vCPUs (AMD EPYC)."]}}